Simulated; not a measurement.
{"formula": "Te4O9", "space_group": "R-3", "property": "electronic permittivity and Born charges", "method": {"name": "HSE06 perturbation theory, with the ions held, on the structure from r²SCAN+rVV10", "program": "dft", "known_error": "In our tests of HSE06 on 19 crystals without moments, the electronic permittivity was typically 2% from the measured one, and at worst 35% too low."}, "notes": ["The indices and the reflectance, at normal incidence, hold well below the gap and above the vibrations, and the polarisability is by Clausius and Mossotti's relation. A single permittivity is a mean over directions, and the single index and the reflectance follow from the mean electronic permittivity. The principal indices are listed lowest first, and the birefringence is their spread.", "Tensors have x along a and y in the plane of a and b, and a Born tensor is that of the atom at its site's listed position, with a row for each direction of the field. An element's sites are numbered in the structure's order.", "The structure's stability wasn't tested in HSE06.", "The values leave out spin–orbit coupling.", "The remaining notes are on the crystal's structure and ground state.", "The gap in r²SCAN+rVV10 is typically 20 to 30% too narrow, by our tests."], "structure": {"cell": {"a": 9.327, "c": 14.463}, "sites": [["Te", "6c", 0, 0, 0.1817], ["Te", "18f", 0.0214, 0.2847, 0.5808], ["O", "18f", 0.0187, 0.1736, 0.2593], ["O", "18f", 0.0303, 0.7713, 0.5461], ["O", "18f", 0.0328, 0.1795, 0.9004]], "relaxed_in": "r²SCAN+rVV10", "starting_structure": "a measured one from the Crystallography Open Database"}, "values": {"electronic_permittivity": 4.39, "refractive_index": 2.1, "principal_refractive_indices": [1.876, 2.197, 2.197], "birefringence": 0.321, "reflectance_below_the_gap": 0.125, "electronic_polarisability_Å3_per_formula_unit": 23.0, "electronic_permittivity_tensor": [[4.83, 0, 0], [0, 4.83, 0], [0, 0, 3.52]], "born_charges_e": [{"site": "Te1", "mean": 6.05, "tensor": [[6.98, -0.68, 0], [0.68, 6.98, 0], [0, 0, 4.18]]}, {"site": "Te2", "mean": 4.58, "tensor": [[6.42, 0.43, -0.46], [-0.04, 4.1, 0.84], [-0.63, -0.04, 3.21]]}, {"site": "O1", "mean": -2.36, "tensor": [[-1.93, 0.98, 0.27], [0.91, -3.73, -0.66], [0.05, -0.04, -1.42]]}, {"site": "O2", "mean": -2.16, "tensor": [[-2.17, -1.06, -0.64], [-1.06, -2.35, -1.32], [-0.24, -0.43, -1.96]]}, {"site": "O3", "mean": -2.08, "tensor": [[-2.32, 1.16, 0.59], [1.25, -2.68, -0.8], [0.18, -0.48, -1.23]]}]}, "ground_state": {"method": "r²SCAN+rVV10", "program": "dft", "energy_above_hull_meV_per_atom": 0, "magnetic_order": "none"}, "run_times": {"this_property": ["HSE06 single point (26 atoms, 3×3×3 k-mesh): 49 s on 16 vCPUs (AMD EPYC).", "HSE06 DFPT permittivity and Born charges with their ground state (26 atoms, 3×3×3 k-mesh): 17 min on 16 vCPUs (AMD EPYC).", "Together these used 4.7 vCPU-hours."]}}